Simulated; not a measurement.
{"formula": "Mg6In2Al", "space_group": "P-62m", "property": "optical response and colour of a metal", "method": {"name": "r²SCAN", "program": "dft", "known_error": "In our tests on 21 metals, its reflectance near 633 nm missed the measured one by 4 percentage points in the median, but by 19 to 28 in copper, TiN and AuAl₂, and in an earlier test by 38 in VN."}, "notes": ["The spectrum is that of independent particles, without local fields or spin–orbit coupling. The free electrons' damping isn't calculated, but taken as 0.1 eV. The transitions between bands are smeared by 0.1 eV, and their lifetimes, which would smooth peaks and dips, are left out.", "A reflectance is a flat surface's at normal incidence, and the colour is that of its mirror reflection in daylight. They and ε are means over polarisations. The film is free-standing and has that mean ε, and the sunlight is AM1.5G. The sphere is far smaller than the wavelength, and a value for a range is a mean over photon energy.", "The lowest plasmon is taken as the first energy at which ε₁ rises through zero with an ε₂ under 2, or under 5 if that zero is sharp. The strongest peak of energy loss can lie far higher. Over 8 eV ε₁ often grazes zero, so the plasmon can be many eV wide, and another zero could have counted. Its energy hasn't been tested against measurement."], "structure": {"cell": {"a": 8.25, "c": 3.336}, "sites": [["Mg", "3f", 0.2844, 0, 0], ["Mg", "3g", 0.6355, 0, 0.5], ["In", "2c", "1/3", "2/3", 0], ["Al", "1b", 0, 0, 0.5]], "relaxed_in": "r²SCAN", "starting_structure": "a calculated one from the Alexandria database"}, "values": {"unscreened_plasma_energy_of_free_electrons_eV": 6.29, "least_unscreened_plasma_energy_over_polarisations_eV": 5.67, "polarisation_of_plasmon_and_onset": "along c", "lowest_plasmon_eV": 11.75, "interband_onset_eV": null, "reflectance_percent": {"450 nm": 83, "550 nm": 82, "633 nm": 81, "650 nm": 81}, "permittivity_at_633_nm": {"ε1": -34, "ε2": 32}, "interband_ε2": {"0.5 eV": 52, "0.75 eV": 48, "1 eV": 51, "1.25 eV": 52, "1.5 eV": 67, "2 eV": 29, "3 eV": 7.5, "5 eV": 1.2}, "plasmonic_quality_−ε1/ε2_at_633_nm": 1.1, "colour_CIELAB": {"L*": 93, "a*": 0, "b*": -1, "C*": 1}, "sunlight_absorbed_by_an_opaque_piece_percent": 21, "daylight_through_a_10_nm_film_percent": 12, "width_of_hyperbolic_range_eV": 0.0, "absorption_of_a_small_sphere_in_water_um2_per_um3": {"400 to 700 nm": 6.0, "700 to 1350 nm": 2.1}, "mean_interband_ε2_from_800_to_2500_nm": 53}, "ground_state": {"method": "r²SCAN", "program": "dft", "energy_above_hull_meV_per_atom": 11, "magnetic_order": "none"}, "notes_on_the_results": {"notes": ["The free electrons' plasma energy is 6.29 eV (5.7 across c and 7.4 along c). The plasmon is given for light polarised along c, where the crystal conducts best. With the transitions between bands, the lowest plasmon lies at 11.75 eV, where that polarisation's ε₁ rises through zero and ε₂, with the free electrons' part, is 0.07.", "Up to 8 eV, the mean ε₂ of the transitions between bands has a local peak of 69 at 1.4 eV. For light polarised along c, the ε₂ of the transitions between bands is already over 1 at 0.3 eV, the lowest energy that is looked at, so no onset is given. A clear window, in which it stays under 1 just above the plasmon, is looked for only where the plasmon lies under 5 eV.", "At 633 nm, depending on the polarisation, it reflects 80% across c and 83% along c, a contrast of 3 points.", "The absorption of a small sphere of it in water has no strong, clear peak between 0.5 and 5 eV, but rises to 122 μm² per μm³ by 5 eV. The sphere's plasmon needs ε₁ near −3.5 and a small ε₂.", "From 1.08 eV to 1.43 eV, ε₁ is negative for one polarisation and positive for another. But to count as hyperbolic it has to be larger in size than ε₂ in both, and no such range is 0.05 eV wide. Within that stretch it comes nearest at 1.24 eV, where ε is 16 + 54i across c and −32 + 51i along c."]}, "run_times": {"this_property": ["r²SCAN single point with independent-particle optics (9 atoms, 351 k-points, 104 bands, k·p interpolation between the k-points): 74 s on 4 vCPUs (AMD EPYC)."]}}